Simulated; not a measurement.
{"formula": "Pd5In", "space_group": "Cmmm", "property": "relaxed structure and formation energy", "method": {"name": "r²SCAN", "program": "dft", "known_error": "On alloys and other crystals with few anions or none in our tests, it missed measured formation enthalpies by 0.05 eV per atom and volumes by 1.5% on average. Its competing phases and elements may have used any of our builds. Put on one zero, their energies agreed within 0.13 meV per atom in nine of ten, but about one magnetic run in fifty ended in another state."}, "notes": ["A learned potential took the relaxation's first steps, and DFT finished it. No distortion of lower symmetry was looked for, except any that an order of spins or orbitals brings, so the crystal may be unstable against one.", "The hull is built from a list of measured and predicted phases of these elements, in the same method. Most of those were relaxed by a learned potential and then loosely by DFT, which in a few left the potential's cell as it was.", "In our tests the cohesive energies of 22 transition metals missed by 0.4 eV per atom on average, and a compound carries its elements' errors in proportion.", "The states at the Fermi level are averaged over about 0.1 eV.", "A label such as Pd1 counts that element's sites, in the structure's order.", "The formation energy is relative to fcc Pd (ferromagnetic in r²SCAN, unlike the real metal; the moments lower that metal by about 10 meV per Pd atom) and tetragonal In."], "values": {"formation_energy_eV_per_atom": -0.343, "energy_above_hull_meV_per_atom": 3, "cohesive_energy_eV_per_atom": 4.16, "band_gap_eV": 0.0, "states_at_fermi_level_per_eV_per_atom": 0.77, "unenhanced_sommerfeld_coefficient_mJ_per_K2_per_mol_of_atoms": 1.81, "density_g_per_cm3": 11.49, "volume_Å3_per_atom": 15.59, "magnetic_order": "none", "dimensions_of_bonding": 3, "is_polar": false, "nearest_neighbours_Å": {"Pd–Pd": 2.76, "Pd–In": 2.79}, "neighbours": {"Pd1": "8 Pd (4 at 2.80 and 4 at 2.82 Å) and 4 In at 2.82 Å [cuboctahedron]", "Pd2": "10 Pd at 2.76 to 2.82 Å and 2 In at 2.82 Å [cuboctahedron]", "Pd3": "10 Pd (2 at 2.77, 2 at 2.79 and 6 at 2.82 Å) and 2 In at 2.79 Å [cuboctahedron]", "In": "12 Pd (4 at 2.79 and 8 at 2.82 Å) [cuboctahedron]"}, "shortest_distances_of_other_pairs_Å": {"In–In": 3.95}, "lowest_mixture_of_other_formulas": [{"formula": "Pd4In", "space_group": "I4/m", "share_of_atoms": 0.625, "formation_energy_eV_per_atom": -0.414, "structure_is_from": "our own calculations"}, {"formula": "Pd8In", "space_group": "I4/mmm", "share_of_atoms": 0.375, "formation_energy_eV_per_atom": -0.231, "structure_is_from": "Alexandria"}], "energy_above_that_mixture_meV_per_atom": 3}, "structure": {"cell": {"a": 3.951, "b": 11.768, "c": 4.022}, "sites": [["Pd", "2a", 0, 0, 0], ["Pd", "4i", 0, 0.332, 0], ["Pd", "4j", 0, 0.1676, 0.5], ["In", "2c", 0.5, 0, 0.5]], "relaxed_in": "r²SCAN", "before_relaxation": {"source": "a calculated one from the Alexandria database", "space_group": "Cmmm", "cell": {"a": 4.009, "b": 11.852, "c": 4.057}, "sites": [["Pd", "2a", 0, 0, 0], ["Pd", "4i", 0, 0.332, 0], ["Pd", "4j", 0, 0.1676, 0.5], ["In", "2c", 0.5, 0, 0.5]]}}, "notes_on_the_results": {"notes": ["Another structure of this formula, one built by analogy with a form of Pd₅Al, in space group Pnma, lies 32 meV per atom above the crystal.", "The relaxed crystal is itself among the listed phases, one from Alexandria.", "No lower state came from starting with parallel or opposed spins."]}, "run_times": {"relaxation_and_ground_state": ["The learned potential PET-MAD, first guess at the structure, which DFT may not use (6 atoms): 19 s on 4 vCPUs (AMD EPYC).", "r²SCAN single point, 10 runs (6 atoms): from 8 s (324 k-points, light settings) to 19 s (324 k-points, spin-polarised, light settings) on 4 vCPUs (AMD EPYC), summing to 2.3 min.", "r²SCAN relaxation (6 atoms, 400 k-points, 6 steps): 21 s on 4 vCPUs (AMD EPYC).", "r²SCAN single point with band energies (6 atoms, 480 k-points, bands at 358 k-points): 18 s on 16 vCPUs (Intel Xeon).", "Together these used 17 vCPU-minutes."]}}